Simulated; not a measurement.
{"formula": "MnSn2S4", "space_group": "Imma", "property": "lattice thermal conductivity", "of": {"temperature_K": 300}, "method": {"name": "harmonic phonons by finite displacements in r²SCAN", "program": "Our DFT code for the forces and phonopy 4.13 for the interpolation, with our own scripts for the force constants and sums", "known_error": "In our tests of r²SCAN, 11 of 136 crystals with a measured structure had an imaginary mode, and in 7 crystals whose lowest mode was at 20i to 73i cm⁻¹, VASP's lay within 9 cm⁻¹ of it."}, "notes": ["The electrons are smeared by 0.15 eV, which weakens any anomaly that comes from the Fermi surface.", "The k-points can move a metal's low modes far: in our tests a denser mesh raised one by half in one metal, and made a large imaginary one real in another.", "Wavevectors q are in the reciprocal axes of the conventional cell.", "The values leave out spin–orbit coupling.", "The remaining notes are on the crystal's structure and ground state.", "Without a U, r²SCAN can turn an insulating sulfide or selenide with moments into a metal, as r²SCAN did GaV₄S₈ in our tests, though most such metals had no gap in HSE06 either.", "r²SCAN can give a metal moments that are too large, or that the real one lacks, and can choose the wrong order."], "caution": "Some of these results are doubtful; see the notes after them.", "values": {"conductivity_W_per_m_K": null}, "structure": {"cell": {"a": 7.44, "b": 8.644, "c": 9.772}, "sites": [["Mn", "4c", 0.25, 0.25, 0.25], ["Sn", "4a", 0, 0, 0], ["Sn", "4e", 0, 0.25, 0.6846], ["S", "8h", 0, 0.0585, 0.2609], ["S", "8i", 0.2274, 0.25, -0.0144]], "relaxed_in": "r²SCAN", "starting_structure": "a calculated one from the Alexandria database"}, "ground_state": {"method": "r²SCAN", "program": "our DFT code", "energy_above_hull_meV_per_atom": 112, "magnetic_order": "ferromagnetic"}, "notes_on_the_results": {"notes": ["No conductivity was calculated, since the Boltzmann equation needs every phonon to be real.", "The imaginary modes weren't calculated again with more k-points, although too few can make one where the bands are steep.", "There are imaginary modes at 3 of the 5 wavevectors that were calculated. The lowest calculated mode is 138i cm⁻¹ at the zone-boundary point q = (0, 0, 1). It has 99% of its kinetic energy on S. S moves furthest. So in r²SCAN the crystal would distort at 0 K, but that functional can invent such a mode in a magnetic metal. In our test it gave a stable ferromagnet (hcp Co) a mode of about 250i cm⁻¹ in two codes, where PBEsol has a real one at 266 cm⁻¹."]}, "run_times": {"this_property": ["Our DFT code, r²SCAN single point, 65 runs (spin-polarised): from 21 s (14 atoms, 192 k-points) to 5.7 min (28 atoms, 96 k-points) on 16 vCPUs, summing to 2.5 h.", "phonopy, phonon spectrum and thermal properties from given force constants (14 atoms): 2 s on 4 vCPUs (AMD EPYC).", "phonopy, phonon density of states from given force constants (14 atoms): 1 s on 4 vCPUs (AMD EPYC).", "Together these used 40 vCPU-hours."]}}